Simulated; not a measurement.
{"formula": "Ag3SeS", "space_group": "C2/m", "property": "electric field gradients and quadrupole couplings", "method": {"name": "r²SCAN", "program": "dft", "known_error": "In our tests on 74 crystals, 83 quadrupole couplings of various elements lay typically 10% from the measured ones, and within 25% four times in five, though small ones can be far off."}, "notes": ["The gradients are for atoms at rest. Vzz is the tensor's principal value of largest size. A coupling is the size of eQVzz/h, for the isotope's tabulated quadrupole moment Q (Stone, IAEA, INDC(NDS)-0833, 2021). A site's number counts its element's sites in the structure's order."], "caution": "Some of these results are doubtful; see the notes after them.", "structure": {"cell": {"a": 16.291, "b": 3.611, "c": 7.412, "beta": 93.54}, "sites": [["Ag", "4i", 0.0407, 0, 0.2433], ["Ag", "4i", 0.1413, 0, 0.583], ["Ag", "4i", 0.3532, 0, 0.9553], ["Se", "4i", 0.204, 0, 0.2702], ["S", "4i", 0.4321, 0, 0.2432]], "relaxed_in": "r²SCAN", "starting_structure": "a calculated one from the Alexandria database"}, "values": {"sites": {"Ag1": {"Vzz_1e21_V_per_m2": 10.4, "asymmetry": 0.51}, "Ag2": {"Vzz_1e21_V_per_m2": 8.87, "asymmetry": 0.75}, "Ag3": {"Vzz_1e21_V_per_m2": -12.0, "asymmetry": 0.59}, "Se": {"Vzz_1e21_V_per_m2": 13.9, "asymmetry": 0.64}, "S": {"Vzz_1e21_V_per_m2": 8.0, "asymmetry": 0.23, "Vzz_axis": "along b", "isotope": "33S", "quadrupole_coupling_size_MHz": 13.4, "highest_NQR_line_MHz": 6.77}}}, "ground_state": {"method": "r²SCAN", "program": "dft", "energy_above_hull_meV_per_atom": 90, "magnetic_order": "none"}, "notes_on_the_results": {"notes": ["By Löwdin's projections, S's p orbital along the axis of Vzz holds 1.50 electrons, and the two across it 1.70 each on average. These counts move charge from anions to cations, so they compare only between sites with like neighbours, and to about 0.03 electron. In our tests an imbalance of under 0.2 electron followed the gradient poorly.", "At Ag1, Ag2, Ag3 and Se, a coarser mesh of k-points may change the gradient by up to a quarter, or by 0.04 × 10²¹ V/m² where it is small."]}, "run_times": {"this_property": ["r²SCAN single point with electric field gradients, 2 runs (10 atoms): 17 s (972 k-points) and 52 s (1,920 k-points) on 16 vCPUs (Intel Xeon).", "r²SCAN single point (10 atoms, 450 k-points): 20 s on 16 vCPUs (Intel Xeon).", "Together these used 24 vCPU-minutes."]}}